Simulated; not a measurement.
{"material": "amorphous SiO₂/largely crystalline HfO₂ with an oxide layer of 75% Dy and 25% Na", "family": "dipole layers between amorphous silica and largely crystalline hafnia", "design": {"dopant": "Na", "codopant": "Dy", "share": 75}, "added_cations_1e14_per_cm2": {"Dy": 5.44, "Na": 1.81}, "method": "Learned potentials made this structure. NEP89 quenched the two films, and PET-MAD relaxed them, and then, with every mass set to 25 u, melted the middle of the stack at 5000 K, held it at 3200 K for 4.5 ps, cooled it to 1400 K in 9 ps and then to 100 K, and relaxed it. r²SCAN in our DFT code at 500 eV (PAW, Γ point, dipole correction) then relaxed it for up to 12 steps, towards 0.12 eV/Å. Atoms tagged 0 stayed where the potentials put them, and those tagged 2 moved as one body. The undoped stacks' and crystalline oxides' values were calculated beforehand in our DFT code, with the same PAW files. A threshold shift is the vacuum step of a blank, which is the same stack with a layer of HfO₂, less this stack's. The learned potential is poor for open 4f shells, so it melted Y in place of Dy, and only the DFT relaxation tells the two apart. There Dy is trivalent, with its 4f electrons held in the core, so their levels are left out of the gap.", "check_against_measurements": "This method missed its check: for six elements, differences between mean shifts were 0.32 V off, where 0.25 was allowed and predicting no change gives 0.44. That supports a large change's direction, and not its size. The other quantities are unchecked. Measured with Dy alone, in other stacks: about −0.25 V from a 1 nm cap, of which an unknown share reached the interface (Van Elshocht et al., Journal of Vacuum Science and Technology B 27, 209, 2009). No measured shift was compared for Na.", "limits": "There is no silicon channel, gate metal or fixed charge, and the layer was put at the interface by hand. The potentials have no explicit long-range electrostatics. PET-MAD's energies favour large dipoles more than r²SCAN's do, so it probably exaggerates differences between layers. The slab's free faces can set its gap. The melt's height is fixed by an assumed volume for each oxide, which the added thickness mostly repeats.", "note": "This is one small glass. Its step scatters from glass to glass by 0.6 to 1.2 V, depending on the layer, so only the mean of many is a prediction. A state's shares are as our DFT code divides it among the atoms, and another division would give other shares.", "caution": "Some of these results are doubtful; see the notes after them.", "zero_of_the_shifts": "The blank only adds HfO₂ to HfO₂, which should shift nothing, yet its vacuum step lies 0.26 ± 0.05 V from that of the stack with no layer, for an unknown cause. So the zero of these shifts is unsure by about that much, and those from the blank were mostly more negative than the measured ones.", "threshold_shift_of_all_cells_V": {"mean": -0.84, "standard_error": 0.089, "cells": 127, "mean_from_the_stack_with_no_layer": -0.579}, "r2SCAN": {"vacuum_step_hafnia_less_silica_eV": -0.799, "slab_gap_eV": 4.488, "highest_filled_state_shares": {"O": 0.94, "Si": 0.01, "Hf": 0.02, "Dy": 0.02, "Na": 0.0}, "lowest_empty_state_shares": {"O": 0.4, "Si": 0.0, "Hf": 0.6, "Dy": 0.0, "Na": 0.0}, "threshold_shift_V": -0.208, "largest_force_left_eV_per_angstrom": 0.106, "dopants": {"Dy": {"effective_coordination_number": 5.19, "oxygen_bond_angstrom": 2.249, "share_of_its_oxygens_on_Si": 0.59, "share_of_its_oxygens_on_Hf": 0.48}, "Na": {"effective_coordination_number": 4.05, "oxygen_bond_angstrom": 2.367, "share_of_its_oxygens_on_Si": 0.67, "share_of_its_oxygens_on_Hf": 0.33}}, "Si_O_Si_bridges": 41, "oxygens_on_one_Si": 14, "O_O_bonds": 0}, "structure_from_the_learned_potentials": {"cell_angstrom": [10.5, 10.5, 29.0], "elements": "O Si O Si O O O O O O Si O Si O O O O Si O Si O O O Si O O Si O O O O Si Si Si O O Si O Si O O O O O O O Si Si Si O Si O Si Si O Si O O O O Si O Si Si O O O O O O Si O O Hf O O Hf Hf Hf Hf O Hf O O Hf O Hf Hf Hf Hf O Hf O O O Hf O O Hf Hf O O O O O O O O O O O Hf Hf O O O O O Hf O Hf Hf O Hf Hf O O O Hf O O O O O O O Hf O O O O O O O O O Dy O O O Dy Dy O O O Na Na O Dy O Dy Dy", "tags": "011100111010010010100100011001100000111000110001110100000111101111111011211212222112122221111221122112222122121211212221211211122221121111121211111111111111111111", "positions_angstrom": [[3.092, 1.121, 7.734], [2.176, 0.166, 11.67], [5.507, 6.204, 9.575], [6.204, 7.356, 10.482], [2.183, 6.984, 5.942], [3.866, 6.94, 7.983], [1.777, 2.406, 9.485], [10.451, 7.052, 10.681], [3.264, 1.327, 12.027], [9.058, 6.115, 8.652], [3.977, 8.228, 12.612], [5.565, 9.463, 7.575], [1.804, 0.98, 8.699], [0.578, 4.682, 9.438], [3.583, 2.873, 5.919], [0.832, 9.074, 6.581], [9.817, 2.459, 10.148], [8.568, 6.41, 7.141], [1.848, 10.452, 10.001], [7.041, 9.083, 8.137], [3.903, 4.361, 8.216], [7.746, 4.677, 13.315], [1.005, 6.893, 8.254], [4.42, 4.039, 6.702], [9.868, 6.897, 6.252], [7.388, 6.544, 11.39], [7.962, 0.314, 11.716], [9.535, 0.22, 5.573], [8.294, 2.97, 8.202], [2.408, 2.403, 14.453], [5.095, 8.059, 11.413], [8.001, 0.454, 6.105], [0.483, 0.132, 6.307], [3.167, 1.306, 6.128], [6.786, 10.088, 5.368], [8.024, 4.979, 6.518], [3.916, 5.276, 12.005], [5.482, 4.935, 11.933], [7.099, 4.902, 11.871], [7.524, 7.674, 7.383], [7.779, 2.079, 5.927], [0.487, 0.898, 7.754], [6.938, 8.596, 9.675], [8.797, 1.412, 12.61], [7.997, 10.326, 7.635], [5.934, 3.531, 6.909], [3.774, 6.914, 6.338], [8.26, 2.64, 9.841], [3.537, 2.334, 13.31], [2.727, 9.179, 12.063], [7.532, 3.424, 6.851], [3.512, 6.631, 12.815], [3.947, 5.738, 9.09], [5.308, 9.598, 5.978], [4.627, 8.132, 5.627], [0.841, 7.464, 6.73], [4.285, 0.281, 5.561], [7.603, 1.209, 10.326], [9.95, 10.487, 14.559], [0.829, 0.631, 12.456], [10.138, 1.175, 13.496], [4.343, 5.45, 5.874], [0.025, 6.173, 9.36], [0.041, 6.247, 15.498], [7.595, 3.892, 10.683], [0.922, 3.63, 11.808], [3.366, 3.974, 12.818], [3.228, 5.469, 10.51], [8.913, 9.505, 11.493], [1.712, 0.873, 5.496], [0.686, 3.31, 10.28], [6.703, 10.404, 12.61], [3.71, 3.14, 21.626], [7.452, 6.644, 15.736], [10.326, 5.153, 19.204], [8.911, 8.386, 23.58], [9.272, 10.149, 19.507], [10.207, 3.135, 23.208], [2.296, 8.387, 22.108], [4.959, 3.135, 23.21], [6.431, 10.135, 21.818], [6.638, 1.387, 18.067], [7.056, 1.385, 16.008], [8.96, 6.634, 21.623], [6.472, 8.47, 18.254], [8.91, 1.388, 23.58], [10.207, 6.634, 23.208], [10.209, 10.134, 23.209], [7.544, 1.385, 22.105], [1.481, 4.704, 18.084], [2.571, 8.398, 19.962], [4.018, 3.094, 19.531], [6.516, 4.885, 16.064], [8.959, 10.134, 21.623], [3.662, 8.388, 23.584], [6.476, 4.83, 18.202], [10.386, 1.367, 19.816], [3.661, 4.892, 23.584], [2.295, 4.888, 22.109], [3.92, 6.648, 19.492], [5.422, 6.654, 17.983], [0.852, 4.885, 23.631], [3.661, 1.388, 23.583], [8.911, 4.887, 23.581], [1.182, 6.637, 21.82], [5.401, 3.096, 17.904], [8.961, 3.136, 21.622], [6.104, 8.384, 23.628], [7.968, 10.074, 17.998], [6.433, 3.135, 21.82], [7.814, 4.894, 19.904], [4.959, 10.134, 23.21], [1.324, 1.372, 18.369], [2.669, 10.318, 17.961], [6.103, 1.385, 23.631], [0.054, 10.32, 17.76], [1.182, 3.136, 21.821], [1.182, 10.137, 21.82], [7.546, 4.885, 22.105], [1.153, 5.158, 16.069], [2.294, 1.387, 22.109], [9.052, 6.68, 19.54], [7.868, 1.442, 19.822], [7.544, 8.386, 22.105], [3.997, 10.19, 19.497], [2.707, 3.036, 17.912], [5.137, 1.392, 19.719], [3.71, 10.136, 21.625], [4.958, 6.634, 23.209], [6.431, 6.635, 21.818], [3.711, 6.638, 21.624], [2.531, 4.782, 19.937], [7.751, 8.375, 19.961], [0.853, 8.386, 23.632], [4.55, 8.859, 13.948], [2.57, 1.421, 19.995], [9.23, 3.153, 19.41], [9.124, 5.424, 15.757], [7.947, 6.726, 17.804], [0.853, 1.385, 23.632], [5.06, 4.863, 19.704], [6.103, 4.884, 23.63], [5.032, 8.426, 19.71], [5.406, 10.205, 17.892], [2.529, 6.514, 18.009], [8.474, 7.767, 14.453], [8.056, 3.363, 15.212], [0.288, 6.304, 13.894], [10.252, 8.285, 19.412], [0.181, 3.021, 17.938], [1.15, 4.099, 13.817], [9.31, 7.566, 12.46], [7.958, 3.233, 17.854], [10.102, 2.608, 14.338], [0.084, 7.647, 16.356], [10.304, 9.287, 9.779], [4.133, 2.984, 16.01], [4.929, 1.97, 14.019], [5.841, 0.008, 14.487], [6.812, 8.531, 16.197], [9.092, 9.416, 16.066], [1.45, 8.472, 18.026]]}, "structure_after_r2SCAN": {"cell_angstrom": [10.5, 10.5, 29.0], "elements": "O Si O Si O O O O O O Si O Si O O O O Si O Si O O O Si O O Si O O O O Si Si Si O O Si O Si O O O O O O O Si Si Si O Si O Si Si O Si O O O O Si O Si Si O O O O O O Si O O Hf O O Hf Hf Hf Hf O Hf O O Hf O Hf Hf Hf Hf O Hf O O O Hf O O Hf Hf O O O O O O O O O O O Hf Hf O O O O O Hf O Hf Hf O Hf Hf O O O Hf O O O O O O O Hf O O O O O O O O O Dy O O O Dy Dy O O O Na Na O Dy O Dy Dy", "tags": "011100111010010010100100011001100000111000110001110100000111101111111011211212222112122221111221122112222122121211212221211211122221121111121211111111111111111111", "positions_angstrom": [[3.092, 1.121, 7.734], [2.17, 0.046, 11.531], [5.51, 6.168, 9.538], [6.141, 7.356, 10.448], [2.183, 6.984, 5.942], [3.866, 6.94, 7.983], [1.799, 2.343, 9.556], [10.585, 6.82, 10.639], [3.344, 1.115, 11.873], [9.058, 6.115, 8.652], [3.825, 8.11, 12.542], [5.565, 9.463, 7.575], [1.804, 0.98, 8.699], [0.548, 4.527, 9.134], [3.583, 2.873, 5.919], [0.832, 9.074, 6.581], [9.795, 2.396, 10.124], [8.568, 6.41, 7.141], [1.9, 10.34, 9.875], [7.041, 9.083, 8.137], [3.903, 4.361, 8.216], [7.683, 4.815, 13.262], [1.005, 6.893, 8.254], [4.42, 4.039, 6.702], [9.868, 6.897, 6.252], [7.354, 6.563, 11.314], [7.985, 0.197, 11.544], [9.535, 0.22, 5.573], [8.294, 2.97, 8.202], [2.481, 2.222, 14.262], [4.963, 7.974, 11.354], [8.001, 0.454, 6.105], [0.483, 0.132, 6.307], [3.167, 1.306, 6.128], [6.786, 10.088, 5.368], [8.024, 4.979, 6.518], [3.873, 5.19, 11.937], [5.451, 4.918, 11.862], [7.066, 4.937, 11.789], [7.524, 7.674, 7.383], [7.779, 2.079, 5.927], [0.487, 0.898, 7.754], [6.865, 8.604, 9.669], [8.735, 1.3, 12.519], [7.997, 10.326, 7.635], [5.934, 3.531, 6.909], [3.774, 6.914, 6.338], [8.24, 2.608, 9.822], [3.604, 2.162, 13.12], [2.552, 9.013, 11.961], [7.532, 3.424, 6.851], [3.454, 6.499, 12.811], [3.947, 5.738, 9.09], [5.308, 9.598, 5.978], [4.627, 8.132, 5.627], [0.841, 7.464, 6.73], [4.285, 0.281, 5.561], [7.536, 1.188, 10.255], [10.065, 10.226, 14.193], [0.838, 0.689, 12.189], [10.149, 1.033, 13.284], [4.343, 5.45, 5.874], [0.057, 6.037, 9.275], [0.004, 6.119, 15.146], [7.605, 3.876, 10.675], [0.842, 3.82, 11.633], [3.369, 3.804, 12.625], [3.18, 5.473, 10.469], [9.042, 9.505, 11.189], [1.712, 0.873, 5.496], [0.641, 3.288, 10.176], [6.789, 10.107, 12.437], [3.724, 2.988, 21.127], [7.421, 6.388, 15.246], [10.333, 4.991, 18.763], [8.924, 8.234, 23.082], [9.317, 10.003, 19.033], [10.221, 2.983, 22.71], [2.31, 8.235, 21.609], [4.973, 2.983, 22.712], [6.444, 9.983, 21.32], [6.654, 1.199, 17.665], [7.171, 1.152, 15.632], [8.973, 6.482, 21.124], [6.464, 8.284, 17.773], [8.924, 1.236, 23.082], [10.221, 6.482, 22.71], [10.222, 9.982, 22.711], [7.558, 1.233, 21.606], [1.502, 4.561, 17.665], [2.583, 8.27, 19.466], [4.036, 2.922, 19.054], [6.475, 4.645, 15.691], [8.973, 9.982, 21.125], [3.675, 8.236, 23.085], [6.489, 4.679, 17.794], [10.418, 1.232, 19.314], [3.674, 4.74, 23.086], [2.308, 4.736, 21.61], [3.927, 6.493, 19.011], [5.409, 6.469, 17.521], [0.865, 4.734, 23.132], [3.674, 1.236, 23.084], [8.924, 4.735, 23.083], [1.196, 6.485, 21.321], [5.455, 2.913, 17.497], [8.975, 2.984, 21.124], [6.118, 8.232, 23.13], [7.958, 9.872, 17.579], [6.446, 2.983, 21.321], [7.839, 4.738, 19.426], [4.972, 9.982, 22.711], [1.35, 1.233, 17.847], [2.688, 10.185, 17.445], [6.117, 1.233, 23.133], [0.054, 10.177, 17.289], [1.195, 2.984, 21.323], [1.196, 9.985, 21.322], [7.559, 4.733, 21.606], [1.162, 5.06, 15.693], [2.308, 1.235, 21.61], [9.068, 6.546, 19.047], [7.9, 1.292, 19.351], [7.558, 8.234, 21.607], [3.992, 10.027, 18.994], [2.743, 2.922, 17.434], [5.152, 1.204, 19.27], [3.724, 9.985, 21.126], [4.972, 6.483, 22.71], [6.445, 6.483, 21.32], [3.724, 6.486, 21.126], [2.55, 4.637, 19.471], [7.755, 8.179, 19.481], [0.866, 8.234, 23.134], [4.353, 8.809, 13.853], [2.58, 1.27, 19.486], [9.272, 3.016, 18.925], [9.135, 5.244, 15.446], [7.916, 6.562, 17.332], [0.866, 1.233, 23.134], [5.064, 4.702, 19.258], [6.117, 4.732, 23.132], [5.04, 8.275, 19.219], [5.414, 10.048, 17.386], [2.542, 6.368, 17.552], [8.558, 7.607, 14.178], [8.083, 3.137, 14.965], [0.292, 6.19, 13.565], [10.277, 8.138, 18.926], [0.206, 2.887, 17.447], [1.192, 3.934, 13.665], [9.392, 7.565, 12.241], [8.0, 3.074, 17.368], [10.162, 2.431, 14.161], [0.038, 7.491, 16.029], [10.54, 9.024, 9.583], [4.33, 3.167, 15.592], [5.034, 1.857, 13.766], [5.826, -0.184, 14.295], [6.754, 8.315, 15.714], [9.055, 9.225, 15.687], [1.485, 8.336, 17.528]]}, "notes_on_the_results": {"known_limit": "Where our DFT code holds a lanthanide's 4f shell in the core, it uses pslibrary's PAW files with an added f projector. That projector was set by agreement with VASP, so a repeat in VASP isn't wholly independent. "}, "run_times": ["melt and quench of 2 cells with the learned potential PET-MAD, 64 runs (162 atoms): 2,286 to 7,151 s each on 4 vCPUs (AMD EPYC, Intel Xeon).", "r²SCAN relaxation in our DFT code, 127 runs (162 atoms): 120 to 1,140 s each on 16 vCPUs (AMD EPYC, Intel Xeon).", "HSE06 single point in our DFT code, 4 runs (162 atoms): 818 to 1,476 s each on 16 vCPUs (Intel Xeon)."]}